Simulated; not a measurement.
{"material": "amorphous SiO₂/largely crystalline HfO₂ with an oxide layer of 75% Ta and 25% P", "family": "dipole layers between amorphous silica and largely crystalline hafnia", "design": {"dopant": "Ta", "codopant": "P", "share": 25}, "added_cations_1e14_per_cm2": {"P": 1.81, "Ta": 5.44}, "method": "Learned potentials made this structure. NEP89 quenched the two films, and PET-MAD relaxed them, and then, with every mass set to 25 u, melted the middle of the stack at 5000 K, held it at 3200 K for 4.5 ps, cooled it to 1400 K in 9 ps and then to 100 K, and relaxed it. r²SCAN at 500 eV (PAW, Γ point, dipole correction) then relaxed it for up to 12 steps, towards 0.12 eV/Å. Atoms tagged 0 stayed where the potentials put them, and those tagged 2 moved as one body. The undoped stacks' and crystalline oxides' values were calculated beforehand in the DFT code, with the same PAW files. A threshold shift is the vacuum step of a blank, which is the same stack with a layer of HfO₂, less this stack's. In trials with P alone, no chain of bonds joined the silica to the hafnia in 3 of 16 cells. The shift of such a cell is that of two separate faces with the oxide between them, and not of a bonded gate stack.", "check_against_measurements": "This method missed its check: for six elements, differences between mean shifts were 0.32 V off, where 0.25 was allowed and predicting no change gives 0.44. That supports a large change's direction, and not its size. The other quantities are unchecked.", "limits": "There is no silicon channel, gate metal or fixed charge, and the layer was put at the interface by hand. The potentials have no explicit long-range electrostatics. PET-MAD's energies favour large dipoles more than r²SCAN's do, so it probably exaggerates differences between layers. The slab's free faces can set its gap. The melt's height is fixed by an assumed volume for each oxide, which the added thickness mostly repeats.", "note": "This is one small glass. Its step scatters from glass to glass by 0.6 to 1.2 V, depending on the layer, so only the mean of many is a prediction. A state's shares are as the DFT code divides it among the atoms, and another division would give other shares.", "zero_of_the_shifts": "The blank only adds HfO₂ to HfO₂, which should shift nothing, yet its vacuum step lies 0.26 ± 0.05 V from that of the stack with no layer, for an unknown cause. So the zero of these shifts is unsure by about that much, and those from the blank were mostly more negative than the measured ones. This layer's mean shift is negative from the blank and positive from the stack with no layer, so the calculation doesn't show which way it moves a threshold.", "threshold_shift_of_all_cells_V": {"mean": -0.209, "standard_error": 0.077, "cells": 125, "mean_from_the_stack_with_no_layer": 0.042}, "r2SCAN": {"vacuum_step_hafnia_less_silica_eV": -0.79, "slab_gap_eV": 3.284, "highest_filled_state_shares": {"O": 0.95, "Si": 0.0, "Hf": 0.05, "Ta": 0.0, "P": 0.0}, "lowest_empty_state_shares": {"O": 0.38, "Si": 0.02, "Hf": 0.04, "Ta": 0.56, "P": 0.0}, "threshold_shift_V": -0.226, "largest_force_left_eV_per_angstrom": 0.092, "dopants": {"P": {"effective_coordination_number": 3.96, "oxygen_bond_angstrom": 1.534, "share_of_its_oxygens_on_Si": 0.12, "share_of_its_oxygens_on_Hf": 0.88}, "Ta": {"effective_coordination_number": 5.01, "oxygen_bond_angstrom": 1.941, "share_of_its_oxygens_on_Si": 0.35, "share_of_its_oxygens_on_Hf": 0.5}}, "Si_O_Si_bridges": 42, "oxygens_on_one_Si": 12, "O_O_bonds": 0}, "structure_from_the_learned_potentials": {"cell_angstrom": [10.5, 10.5, 30.0], "elements": "O Si O O O Si Si Si Si O O Si O O O O Si O O O O O O Si O Si O O O O O Si O O O O Si O O Si O O Si O Si Si O O O Si Si Si Si O Si Si O Si O O O Si Si O O O O O O O O O O Hf O O O Hf Hf Hf O O O Hf O O O O Hf Hf Hf Hf O Hf Hf O O O O O Hf Hf O O O Hf Hf Hf O O O O O O O Hf O O O O O O O Hf O O Hf Hf Hf O O Hf O O O O Hf O O O O O O Hf O O O O Ta O O Ta Ta O O O O Ta Ta Ta O O P O O O O O P O O O", "tags": "1001110111111100000110001101011101111010101110000101000111010000011100012222111221212111111121221122212122212222111211122112121221112211221122121111111111111111111111111111", "positions_angstrom": [[5.09, 9.444, 12.544], [4.524, 10.298, 5.923], [1.972, 4.996, 6.469], [2.836, 10.232, 9.778], [2.921, 3.844, 12.106], [4.085, 2.727, 11.766], [3.104, 3.962, 7.04], [1.367, 6.42, 15.011], [5.043, 0.069, 11.352], [0.754, 8.629, 10.405], [0.449, 7.777, 14.974], [10.351, 1.689, 14.587], [0.795, 0.831, 11.131], [4.503, 2.996, 10.227], [4.598, 0.019, 7.561], [3.506, 0.895, 5.26], [0.924, 6.164, 6.934], [7.426, 4.479, 6.316], [9.435, 8.549, 8.633], [1.434, 5.366, 13.764], [3.842, 1.106, 11.733], [1.912, 10.171, 6.865], [0.801, 6.593, 8.504], [9.848, 1.529, 6.268], [2.843, 7.072, 14.992], [5.496, 4.052, 13.976], [3.828, 8.836, 5.699], [8.817, 1.656, 11.845], [4.62, 3.964, 6.372], [7.789, 7.892, 14.535], [5.209, 5.462, 10.547], [10.422, 7.544, 9.498], [3.237, 8.404, 8.218], [1.992, 8.508, 17.318], [5.243, 2.876, 12.875], [6.231, 5.213, 13.088], [1.692, 9.909, 10.909], [7.57, 10.186, 7.516], [6.882, 7.158, 11.671], [2.565, 8.672, 6.743], [7.904, 9.701, 12.32], [9.697, 3.078, 6.674], [10.352, 2.13, 11.648], [5.299, 7.988, 14.36], [6.514, 5.563, 11.542], [2.15, 1.126, 6.143], [9.974, 0.565, 7.581], [9.91, 5.659, 6.55], [6.497, 2.114, 6.904], [4.726, 4.373, 9.419], [7.138, 0.727, 6.333], [7.924, 0.475, 11.292], [8.919, 4.444, 7.022], [8.658, 4.427, 8.641], [4.135, 9.626, 8.846], [9.162, 4.734, 10.174], [5.236, 9.615, 10.002], [2.945, 5.123, 13.163], [6.092, 4.233, 8.518], [2.392, 9.273, 12.29], [2.488, 2.455, 7.039], [8.942, 10.105, 8.399], [6.124, 3.7, 6.975], [1.508, 7.546, 6.26], [8.492, 1.073, 5.488], [7.783, 4.709, 11.041], [8.55, 0.125, 9.861], [9.681, 6.31, 10.326], [3.309, 4.565, 8.505], [6.03, 0.002, 5.387], [0.724, 1.404, 5.41], [3.403, 6.61, 12.574], [3.63, 2.74, 22.922], [5.38, 3.856, 23.203], [0.133, 5.266, 22.721], [5.374, 5.227, 24.672], [0.202, 9.414, 19.114], [8.963, 8.185, 19.144], [6.952, 5.503, 20.518], [7.133, 1.273, 24.313], [7.131, 0.016, 22.731], [5.067, 8.409, 17.352], [1.879, 10.477, 24.685], [3.66, 9.845, 16.981], [7.128, 7.99, 22.914], [5.251, 9.649, 21.036], [3.207, 6.933, 19.47], [9.02, 9.252, 21.056], [5.11, 7.968, 19.544], [3.447, 0.396, 20.696], [0.046, 5.205, 20.575], [8.282, 2.497, 19.489], [3.618, 5.267, 22.722], [6.935, 4.264, 16.99], [8.884, 3.855, 23.206], [8.877, 5.23, 24.673], [1.998, 9.28, 21.03], [5.384, 4.13, 21.075], [8.886, 10.477, 24.683], [5.381, 10.478, 24.686], [5.378, 9.108, 23.213], [3.868, 5.36, 20.673], [3.627, 0.016, 22.729], [8.938, 5.054, 16.708], [0.133, 2.74, 22.924], [3.624, 6.518, 24.307], [1.881, 3.857, 23.21], [0.021, 0.36, 20.601], [0.132, 0.018, 22.725], [0.126, 7.992, 22.917], [5.384, 2.42, 24.733], [1.873, 7.67, 24.736], [8.95, 3.97, 21.042], [5.234, 6.812, 21.267], [3.506, 9.573, 19.083], [3.632, 1.271, 24.313], [5.258, 3.477, 17.876], [0.756, 7.046, 20.264], [4.002, 4.641, 14.311], [1.883, 2.42, 24.74], [5.378, 7.668, 24.735], [3.03, 9.559, 15.054], [6.613, 1.588, 19.914], [7.125, 6.52, 24.302], [7.84, 2.287, 17.363], [7.123, 5.266, 22.717], [1.07, 2.253, 17.582], [8.878, 9.108, 23.209], [0.132, 1.269, 24.313], [1.744, 1.344, 20.741], [4.112, 1.929, 19.562], [7.226, 10.377, 20.606], [7.134, 2.741, 22.919], [8.874, 7.67, 24.734], [10.223, 6.954, 17.882], [1.945, 4.493, 20.961], [1.876, 9.108, 23.21], [3.626, 7.991, 22.923], [9.729, 9.824, 16.589], [8.198, 10.417, 18.594], [1.877, 5.228, 24.684], [8.882, 2.421, 24.74], [7.012, 8.472, 19.71], [0.126, 6.522, 24.307], [7.532, 4.298, 18.98], [10.233, 1.799, 18.962], [1.789, 0.476, 17.047], [8.837, 1.274, 21.056], [6.804, 8.375, 13.072], [0.9, 5.503, 16.293], [2.863, 3.074, 17.794], [1.788, 8.281, 19.333], [6.582, 7.821, 16.185], [0.181, 4.552, 18.476], [5.666, 6.061, 19.049], [6.389, 0.951, 11.259], [6.728, 10.025, 16.028], [8.122, 0.491, 16.713], [0.857, 9.448, 15.864], [3.498, 8.293, 13.591], [4.478, 1.173, 17.222], [6.269, 6.018, 16.237], [4.229, 2.413, 18.116], [0.404, 2.604, 15.809], [7.904, 7.866, 17.405], [6.344, 3.531, 15.205], [0.225, 2.46, 13.198], [8.845, 1.263, 15.029], [10.225, 5.537, 17.339], [10.189, 3.529, 10.731], [0.664, 0.251, 14.515], [8.762, 6.461, 20.235]]}, "structure_after_r2SCAN": {"cell_angstrom": [10.5, 10.5, 30.0], "elements": "O Si O O O Si Si Si Si O O Si O O O O Si O O O O O O Si O Si O O O O O Si O O O O Si O O Si O O Si O Si Si O O O Si Si Si Si O Si Si O Si O O O Si Si O O O O O O O O O O Hf O O O Hf Hf Hf O O O Hf O O O O Hf Hf Hf Hf O Hf Hf O O O O O Hf Hf O O O Hf Hf Hf O O O O O O O Hf O O O O O O O Hf O O Hf Hf Hf O O Hf O O O O Hf O O O O O O Hf O O O O Ta O O Ta Ta O O O O Ta Ta Ta O O P O O O O O P O O O", "tags": "1001110111111100000110001101011101111010101110000101000111010000011100012222111221212111111121221122212122212222111211122112121221112211221122121111111111111111111111111111", "positions_angstrom": [[5.152, 9.532, 12.517], [4.524, 10.298, 5.923], [1.972, 4.996, 6.469], [2.842, 10.286, 9.723], [2.946, 3.906, 12.035], [4.098, 2.771, 11.723], [3.104, 3.962, 7.04], [1.416, 6.542, 14.886], [5.074, 0.132, 11.315], [0.777, 8.664, 10.365], [0.522, 7.908, 14.829], [10.415, 1.813, 14.482], [0.816, 0.878, 11.068], [4.503, 2.988, 10.173], [4.598, 0.019, 7.561], [3.506, 0.895, 5.26], [0.924, 6.164, 6.934], [7.426, 4.479, 6.316], [9.435, 8.549, 8.633], [1.468, 5.49, 13.636], [3.866, 1.149, 11.714], [1.912, 10.171, 6.865], [0.801, 6.593, 8.504], [9.848, 1.529, 6.268], [2.906, 7.152, 14.903], [5.517, 4.126, 13.905], [3.828, 8.836, 5.699], [8.848, 1.737, 11.78], [4.62, 3.964, 6.372], [7.846, 7.928, 14.422], [5.217, 5.468, 10.523], [10.436, 7.562, 9.496], [3.237, 8.404, 8.218], [2.067, 8.641, 17.177], [5.281, 2.955, 12.793], [6.249, 5.31, 13.042], [1.708, 9.954, 10.862], [7.57, 10.186, 7.516], [6.904, 7.212, 11.554], [2.565, 8.672, 6.743], [7.946, 9.774, 12.264], [9.697, 3.078, 6.674], [10.387, 2.19, 11.57], [5.358, 8.042, 14.273], [6.536, 5.614, 11.491], [2.15, 1.126, 6.143], [9.974, 0.565, 7.581], [9.91, 5.659, 6.55], [6.497, 2.114, 6.904], [4.727, 4.38, 9.405], [7.138, 0.727, 6.333], [7.949, 0.549, 11.256], [8.919, 4.444, 7.022], [8.658, 4.427, 8.641], [4.135, 9.626, 8.846], [9.176, 4.765, 10.157], [5.231, 9.622, 9.998], [2.981, 5.2, 13.076], [6.092, 4.233, 8.518], [2.431, 9.315, 12.214], [2.488, 2.455, 7.039], [8.942, 10.105, 8.399], [6.124, 3.7, 6.975], [1.508, 7.546, 6.26], [8.492, 1.073, 5.488], [7.801, 4.734, 11.023], [8.583, 0.166, 9.84], [9.69, 6.339, 10.321], [3.309, 4.565, 8.505], [6.03, 0.002, 5.387], [0.724, 1.404, 5.41], [3.472, 6.672, 12.483], [3.689, 2.882, 22.763], [5.439, 3.998, 23.045], [0.192, 5.409, 22.563], [5.433, 5.369, 24.514], [0.268, 9.558, 18.94], [9.039, 8.308, 19.017], [7.008, 5.623, 20.369], [7.192, 1.416, 24.154], [7.19, 0.159, 22.572], [5.135, 8.532, 17.215], [1.938, 10.619, 24.526], [3.75, 9.986, 16.84], [7.187, 8.133, 22.755], [5.301, 9.789, 20.876], [3.269, 7.091, 19.346], [9.088, 9.389, 20.895], [5.178, 8.101, 19.405], [3.511, 0.537, 20.539], [0.099, 5.351, 20.433], [8.359, 2.622, 19.333], [3.678, 5.409, 22.563], [7.015, 4.374, 16.855], [8.943, 3.997, 23.048], [8.936, 5.372, 24.515], [2.058, 9.422, 20.869], [5.441, 4.266, 20.922], [8.945, 10.62, 24.524], [5.44, 10.62, 24.528], [5.437, 9.25, 23.055], [3.933, 5.495, 20.513], [3.686, 0.158, 22.571], [9.005, 5.172, 16.542], [0.192, 2.882, 22.765], [3.683, 6.66, 24.148], [1.94, 4.0, 23.051], [0.083, 0.493, 20.443], [0.191, 0.16, 22.567], [0.186, 8.134, 22.758], [5.443, 2.562, 24.574], [1.932, 7.813, 24.578], [9.016, 4.099, 20.884], [5.301, 6.949, 21.12], [3.568, 9.728, 18.916], [3.691, 1.413, 24.154], [5.326, 3.62, 17.75], [0.783, 7.198, 20.089], [4.018, 4.694, 14.235], [1.942, 2.562, 24.581], [5.437, 7.81, 24.576], [3.098, 9.648, 14.929], [6.675, 1.718, 19.734], [7.184, 6.663, 24.144], [7.911, 2.409, 17.208], [7.182, 5.408, 22.559], [1.143, 2.392, 17.449], [8.938, 9.25, 23.051], [0.192, 1.411, 24.155], [1.809, 1.478, 20.578], [4.17, 2.051, 19.389], [7.281, 10.516, 20.445], [7.194, 2.883, 22.76], [8.933, 7.812, 24.575], [10.271, 7.07, 17.732], [2.002, 4.648, 20.796], [1.935, 9.25, 23.051], [3.685, 8.133, 22.764], [9.789, 9.949, 16.426], [8.262, 10.54, 18.436], [1.936, 5.37, 24.525], [8.941, 2.563, 24.581], [7.078, 8.608, 19.56], [0.186, 6.664, 24.148], [7.603, 4.426, 18.833], [10.295, 1.906, 18.794], [1.866, 0.619, 16.895], [8.896, 1.402, 20.898], [6.85, 8.421, 12.976], [0.964, 5.619, 16.158], [2.937, 3.216, 17.623], [1.851, 8.425, 19.182], [6.648, 7.916, 16.07], [0.235, 4.663, 18.323], [5.716, 6.186, 18.908], [6.413, 1.016, 11.167], [6.786, 10.123, 15.864], [8.173, 0.601, 16.563], [0.932, 9.579, 15.738], [3.564, 8.357, 13.506], [4.553, 1.326, 17.043], [6.322, 6.117, 16.127], [4.297, 2.553, 17.952], [0.453, 2.745, 15.694], [7.965, 7.99, 17.287], [6.382, 3.594, 15.111], [0.28, 2.574, 13.09], [8.903, 1.385, 14.884], [10.282, 5.653, 17.189], [10.232, 3.576, 10.651], [0.747, 0.392, 14.398], [8.815, 6.585, 20.099]]}, "run_times": ["melt and quench of 2 cells with the learned potential PET-MAD, 64 runs (172 atoms): 3,131 to 8,071 s each on 4 vCPUs (AMD EPYC).", "r²SCAN relaxation, 128 runs (172 atoms): 114 to 1,486 s each on 16 vCPUs (AMD EPYC, Intel Xeon).", "HSE06 single point, 4 runs (172 atoms): 612 to 1,026 s each on 16 vCPUs (AMD EPYC, Intel Xeon)."]}